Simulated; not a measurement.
{"series": "Scattering at the faces of NiAl (CsCl type), with three quarters of a further layer, on random sites", "what_changes": "the face", "about": "These values are gathered from the members' own records, and the series may have further members that aren't given here. A pair of members is compared in the methods that have both. The methods disagree on it if two put it in opposite orders, each by more than any stated margin, and it's otherwise too close to tell if one is within that margin. Signs are counted likewise. A percentage is null where the mean size is within the margin. Agreement between methods doesn't show that they're right.", "quantities": [{"quantity": "drift_lost", "methods_and_checks": ["Plane-wave PAW DFT in the DFT code gave the probabilities with which the face reflects each Bloch state at the Fermi level of a half-infinite crystal into each other one. Boltzmann's equation then gave what that costs a current along the face, with the crystal's own band velocities and one mean free path for all states. Nothing is fitted. Structures were relaxed in r²SCAN (with rVV10 under a sheet), in cells about 1 nm wide, but for steps and ordered layers. A learned potential first relaxed any defects and roughness, and annealed or melted any cover that was laid at random, which may have ordered. All methods share those structures. Faces and their endings were chosen by their geometry, and not by their energies. drift_lost is 0 for a face that keeps every electron's velocity along it, and 1 for a diffuse one, and it passes 1 where electrons are turned back. One minus it is the specularity that gives a thick film the same resistivity under Fuchs' boundary condition on this crystal's own Fermi surface. That isn't the one that the free-electron formula would fit, nor the share that keeps its wavevector. The added resistivity times the thickness is for one such face on a film that is much thicker than the mean free path, and doesn't depend on that path. Both are means over the current's directions in the face, unless one is named. A point defect's cross-section is the rise in drift_lost over the flat bare face's, times the area for each defect. The atoms are frozen. Left out are roughness on scales beyond the cell, any conduction by surface states or by a covering layer itself, collisions while an electron lingers at the face, and a thin film's own quantised bands. This method missed its lab check. The main method differed from 14 measured rises in resistivity of thin single-crystal films, of 6 elemental metals, by a factor of 1.8 on average (all too low), with a guessed roughness or cover and the other face diffuse. In the one magnet it was over fourfold too low. It differed from 12 measured effects of covering or roughening a face by a factor of 2.0 on average, and on differences between one metal's covers did hardly better than predicting none. Nearly all of those measurements are from one laboratory. No compound has a firm check. Earlier calculations of scattering at faces missed too. For adsorbates in eight small cells, a cutoff of 570 eV, a thicker slab and a denser self-consistent mesh each moved drift_lost by at most 1.5%, four times the summed k-points by at most 3% (but one bare face's by 7%), and a deeper and finer relaxation by at most 6%. Cells 1.5 times as wide moved it by at most 3% for four rough faces and by +13% for an oxidised one, and raised four lone adsorbates' cross-sections by 0 to 23%. A smearing of 0.2 eV can itself change a face's reflections. Quantum wave packets, in tight-binding models fitted to DFT, were run on wide unrelaxed films 4 to 10 nm thick, with a lifetime of 15 fs. Their rise over the bulk's resistivity was the following multiple of this model's for the same finite film: 1.07 to 1.4 for rough Cu(111) and Cu(100), 1.4 to 1.6 for rough Rh(111), 1.6 to 2.4 for rough Mo(100), 0.8 to 0.9 for flat Cu(111), 1.2 to 1.3 for flat Rh(111), and 1.6 to 1.9 for flat Mo(100). On flat Cu(100) they gave a rise of 2 to 4%, where this model gives under 0.5%."], "members": [{"member": "NiAl(100), ending in Al", "note": "A whole layer of the conductor is 2.86 Å thick.", "r²SCAN": 0.863, "PBEsol": 0.851, "LAK": 0.857}, {"member": "NiAl(110)", "note": "A whole layer of the conductor is 2.02 Å thick.", "r²SCAN": 0.755, "PBEsol": 0.737, "LAK": 0.754}], "agreement": {"margin": 0.02, "all methods": {"on_each_member's_sign": {"agree": 2, "disagree": 0}, "on_each_pair's_order": {"agree": 1, "disagree": 0}}, "PBEsol against r²SCAN": {"on_each_member's_sign": {"agree": 2, "disagree": 0}, "on_each_pair's_order": {"agree": 1, "disagree": 0}, "mean_difference": -0.015, "mean_absolute_difference_as_percent_of_the_mean_size": 1.9, "mean_absolute_difference_in_changes_between_members_as_percent_of_their_mean_size": 5.6}, "LAK against r²SCAN": {"on_each_member's_sign": {"agree": 2, "disagree": 0}, "on_each_pair's_order": {"agree": 1, "disagree": 0}, "mean_difference": -0.0035, "mean_absolute_difference_as_percent_of_the_mean_size": 0.4, "mean_absolute_difference_in_changes_between_members_as_percent_of_their_mean_size": 4.6}}}, {"quantity": "one face's added resistivity times the film's thickness, in µΩ cm nm", "methods_and_checks": ["Plane-wave PAW DFT in the DFT code gave the probabilities with which the face reflects each Bloch state at the Fermi level of a half-infinite crystal into each other one. Boltzmann's equation then gave what that costs a current along the face, with the crystal's own band velocities and one mean free path for all states. Nothing is fitted. Structures were relaxed in r²SCAN (with rVV10 under a sheet), in cells about 1 nm wide, but for steps and ordered layers. A learned potential first relaxed any defects and roughness, and annealed or melted any cover that was laid at random, which may have ordered. All methods share those structures. Faces and their endings were chosen by their geometry, and not by their energies. drift_lost is 0 for a face that keeps every electron's velocity along it, and 1 for a diffuse one, and it passes 1 where electrons are turned back. One minus it is the specularity that gives a thick film the same resistivity under Fuchs' boundary condition on this crystal's own Fermi surface. That isn't the one that the free-electron formula would fit, nor the share that keeps its wavevector. The added resistivity times the thickness is for one such face on a film that is much thicker than the mean free path, and doesn't depend on that path. Both are means over the current's directions in the face, unless one is named. A point defect's cross-section is the rise in drift_lost over the flat bare face's, times the area for each defect. The atoms are frozen. Left out are roughness on scales beyond the cell, any conduction by surface states or by a covering layer itself, collisions while an electron lingers at the face, and a thin film's own quantised bands. This method missed its lab check. The main method differed from 14 measured rises in resistivity of thin single-crystal films, of 6 elemental metals, by a factor of 1.8 on average (all too low), with a guessed roughness or cover and the other face diffuse. In the one magnet it was over fourfold too low. It differed from 12 measured effects of covering or roughening a face by a factor of 2.0 on average, and on differences between one metal's covers did hardly better than predicting none. Nearly all of those measurements are from one laboratory. No compound has a firm check. Earlier calculations of scattering at faces missed too. For adsorbates in eight small cells, a cutoff of 570 eV, a thicker slab and a denser self-consistent mesh each moved drift_lost by at most 1.5%, four times the summed k-points by at most 3% (but one bare face's by 7%), and a deeper and finer relaxation by at most 6%. Cells 1.5 times as wide moved it by at most 3% for four rough faces and by +13% for an oxidised one, and raised four lone adsorbates' cross-sections by 0 to 23%. A smearing of 0.2 eV can itself change a face's reflections. Quantum wave packets, in tight-binding models fitted to DFT, were run on wide unrelaxed films 4 to 10 nm thick, with a lifetime of 15 fs. Their rise over the bulk's resistivity was the following multiple of this model's for the same finite film: 1.07 to 1.4 for rough Cu(111) and Cu(100), 1.4 to 1.6 for rough Rh(111), 1.6 to 2.4 for rough Mo(100), 0.8 to 0.9 for flat Cu(111), 1.2 to 1.3 for flat Rh(111), and 1.6 to 1.9 for flat Mo(100). On flat Cu(100) they gave a rise of 2 to 4%, where this model gives under 0.5%."], "members": [{"member": "NiAl(100), ending in Al", "note": "A whole layer of the conductor is 2.86 Å thick.", "r²SCAN": 9.82, "PBEsol": 9.75, "LAK": 9.68}, {"member": "NiAl(110)", "note": "A whole layer of the conductor is 2.02 Å thick.", "r²SCAN": 10.45, "PBEsol": 10.15, "LAK": 10.49}], "agreement": {"margin": 0.3, "all methods": {"on_each_member's_sign": {"agree": 2, "disagree": 0}, "on_each_pair's_order": {"agree": 1, "disagree": 0}}, "PBEsol against r²SCAN": {"on_each_member's_sign": {"agree": 2, "disagree": 0}, "on_each_pair's_order": {"agree": 1, "disagree": 0}, "mean_difference": -0.185, "mean_absolute_difference_as_percent_of_the_mean_size": 1.8, "mean_absolute_difference_in_changes_between_members_as_percent_of_their_mean_size": 36.5}, "LAK against r²SCAN": {"on_each_member's_sign": {"agree": 2, "disagree": 0}, "on_each_pair's_order": {"agree": 1, "disagree": 0}, "mean_difference": -0.05, "mean_absolute_difference_as_percent_of_the_mean_size": 0.9, "mean_absolute_difference_in_changes_between_members_as_percent_of_their_mean_size": 28.6}}}]}